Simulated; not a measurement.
{"formula": "Sr2DyCu2GaO7", "space_group": "Ima2", "property": "surface energy and band edges", "of": {"face": "(3 1 0)", "terminations": ["Cu, with Ga at 0.15 Å beneath it as cut", "Cu, with SrO2 at 0.68 Å beneath it as cut"]}, "method": {"name": "r²SCAN on a slab", "program": "our DFT code", "known_error": "Magnets with a gap are untested, and on ten faces of other crystals ionisation energies were on average 0.8 eV too low in r²SCAN and 0.4 eV off in HSE06, and up to 1.7 and 1.1 too low."}, "notes": ["The slab was started in the crystal's magnetic order, and no other was tried at the face.", "The band edges given are the crystal's own.", "The surface stress is rough: in our test on one face of a metal, it went from 0.8 to 1.9 N/m with the mesh and the thickness.", "The moments are sizes, for each element's outermost atoms, however deep those lie. Each is within a sphere whose radius is about 0.4 of its atom's shortest bond, so a change in that bond at the face changes the value by that alone.", "The cut breaks 11.9 Sr–O (2.45 to 3.09 Å), 7.9 Cu–O (1.92 to 2.42 Å), 5.3 Dy–O (2.36 to 2.43 Å) and 1.3 Ga–O (1.83 Å) bonds per nm², for the two new faces together.", "The slab's two sides differ, so its energy and stress are their means, and any pair of numbers is in the order of the terminations.", "The slab's atoms weren't shaken in DFT, so any distortion that orders the orbitals at the face may have been missed. In our tests with a U on six faces whose ions have a choice of orbitals, shaking lowered two surface energies, by 12 and 23%.", "The band edges leave out the 4f levels of Dy, which may really lie in the gap and set the ionisation energy or the affinity.", "The slab is bare and stoichiometric. A learned potential (PET-OMat) chose its cut and starting positions, from which r²SCAN relaxed it, with its middle held. A reconstruction may have been missed.", "The remaining notes are on the crystal's structure and ground state.", "Dy is calculated as trivalent, with its 4f electrons held in the core, so their moment and levels are left out. Its PAW file is pslibrary's, regenerated with an added f projector that was set by agreement with VASP.", "A non-collinear magnetic order, of which none was calculated, may be lower.", "r²SCAN can choose the wrong magnetic order, or give one to a crystal that really has none."], "caution": "Some of these results are doubtful; see the notes after them.", "values": {"mean_surface_energy_J_per_m2": 1.32, "ionisation_energy_eV": [4.37, 4.44], "electron_affinity_eV": [3.89, 3.97], "work_function_eV": [4.06, 4.13], "mean_tensile_surface_stress_averaged_over_directions_N_per_m": 0.1, "outer_atoms_move_out_from_slab_middle_A": [{"Cu": -0.29}, {"Cu": -0.26}], "moment_within_spheres_of_topmost_atoms_μB": [{"Cu": 0.17}, {"Cu": 0.02}], "their_moment_within_spheres_in_the_crystal_μB": [{"Cu": 0.5}, {"Cu": 0.5}]}, "structure": {"cell": {"a": 22.895, "b": 5.457, "c": 5.366}, "sites": [["Sr", "8c", 0.1507, 0.0151, 0], ["Dy", "4a", 0, 0, 0.0025], ["Cu", "8c", 0.0709, 0.5007, 0.0029], ["Ga", "4b", 0.25, 0.5699, 0.9598], ["O", "4b", 0.25, 0.6165, 0.6093], ["O", "8c", 0.0618, 0.2462, 0.2494], ["O", "8c", 0.0641, 0.753, 0.7561], ["O", "8c", 0.176, 0.0411, 0.5239]], "relaxed_in": "r²SCAN", "starting_structure": "a calculated one from the Materials Project", "slab": {"atoms": 130, "thickness_A": 22.2, "surface_cell": {"a": 5.37, "b": 14.33, "gamma": 79.2}}}, "ground_state": {"method": "r²SCAN", "program": "our DFT code", "energy_above_hull_meV_per_atom": 0, "magnetic_order_without_4f_moments": "antiferromagnetic"}, "notes_on_the_results": {"notes": ["Relaxing forms new Cu–O bonds of 1.84 Å in place of severed ones.", "It moves O atoms by up to 1.6 Å, so the values are of a face that has rearranged, and may no longer end as it was cut.", "The slab has no gap. That may be because its faces have states of their own or charge passes between them, but also because its d or f electrons have filled other orbitals than in the crystal, so all its values are doubtful.", "A calculation of the band edges in HSE06 failed.", "Another cut of this face gives 1.32 J/m², as the mean of its two sides.", "The remaining notes are on the crystal's structure and ground state.", "Without a U, the gap in r²SCAN of a compound with moments on an open d shell can be several times too narrow."]}, "run_times": {"this_property": ["The learned potential PET-OMat, first guess at the structure, which DFT may not use (26 atoms): 9 s on 4 vCPUs (AMD EPYC).", "The learned potential PET-OMat, screening and relaxations of candidate slabs, 7 runs: from 64 s (at most 96 atoms, 1 face) to 6.4 min (at most 200 atoms, 8 faces) on 16 vCPUs, summing to 18 min.", "Our DFT code, r²SCAN single point, 31 runs (spin-polarised): from 67 s (78 atoms, 8 k-points, cell with vacuum) to 45 min (104 atoms, 32 k-points, cell with vacuum) on 16 vCPUs, summing to 5.5 h.", "Our DFT code, r²SCAN single point, 9 runs (spin-polarised, cell with vacuum): from 11 min to 36 min (both of those: 130 atoms, 44 k-points) on 32 vCPUs, summing to 3.2 h.", "Our DFT code, r²SCAN relaxation in a fixed cell, 8 runs (spin-polarised, cell with vacuum): from 2.3 min (78 atoms, 10 k-points, 7 steps) to 18 min (104 atoms, 15 k-points, 5 steps) on 16 vCPUs, summing to 73 min.", "Our DFT code, r²SCAN relaxation in a fixed cell, 4 runs (spin-polarised, cell with vacuum): from 23 min (130 atoms, 21 k-points, 8 steps) to 32 min (156 atoms, 15 k-points, 6 steps) on 32 vCPUs (Intel Xeon), summing to 1.8 h.", "Our DFT code, HSE06 single point with band energies (26 atoms, 25 k-points, bands at 5 k-points, spin-polarised): 24 min on 16 vCPUs (AMD EPYC).", "Our DFT code, r²SCAN single point with band energies (26 atoms, 25 k-points, bands at 1 k-point, spin-polarised): 82 s on 4 vCPUs (Intel Xeon).", "Our DFT code, r²SCAN single point with band energies (156 atoms, 32 k-points, bands at 17 k-points, spin-polarised, cell with vacuum): 37 min on 32 vCPUs (Intel Xeon).", "Our DFT code, r²SCAN single point with band energies (26 atoms, 64 k-points, bands at 1 k-point, spin-polarised): 40 s on 16 vCPUs (Intel Xeon).", "Our DFT code, HSE06 single point, with its SCF unconverged, 4 runs (78 atoms, 8 k-points, spin-polarised, cell with vacuum): 36 min to 1.8 h each on 32 vCPUs (Intel Xeon), summing to 4.3 h.", "Our DFT code, HSE06 single point, unfinished (78 atoms, 8 k-points, spin-polarised, cell with vacuum): 5.0 h on 32 vCPUs (Intel Xeon).", "Our DFT code, HSE06 single point, out of memory (104 atoms, 6 k-points, spin-polarised, cell with vacuum): 64 s on 16 vCPUs (Intel Xeon).", "Together these used 596 vCPU-hours.", "These runs were for 8 cuts of its faces together."]}}